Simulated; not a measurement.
{"step": "CH2C* → CH2* + C*", "face": "θ-CuAl₂(001)", "about": "Part of a network of reactions for the thermal atomic layer deposition of CuAl2 on itself. The slab was cut from the crystal at rev-vdW-DF2's lattice (a = 6.044, c = 4.870 Å), and is 7.1 Å thick, with its lowest 55% of atoms held and Al outermost. In rev-vdW-DF2 it had the lowest surface energy of 29 endings of 9 low-index faces that aren't polar, each in its smallest cell, at chemical potentials midway between those of the film's equilibria with its two neighbouring solids. In rev-vdW-DF2's tests of this slab with Cl, CO and an adatom, a finer k-mesh than the energies' moved an energy of adsorption by up to 0.07 eV (5.8%), a wider cell (where the site was the same) by 0.02 eV (1.8%), and more held layers by 0.10 eV (8.0%), where the percentages are of those energies' mean size. The film is taken to be this form of the crystal, though it may grow in another, or be amorphous.", "method": "Plane-wave PAW DFT in our DFT code. rev-vdW-DF2 made the structures and vibrations, from starts that learned potentials proposed, and r²SCAN+rVV10, optB88-vdW and RPBE are single points on those structures. optB88-vdW is close kin to rev-vdW-DF2, so their agreement shows little, and RPBE has no dispersion, so it binds large fragments too weakly. A star marks what is adsorbed. Each fragment is alone in its cell on a clean face, where a film that grows is crowded and rough. Energies are electronic, with no zero-point energy unless they say so. The slab is Al64Cu24, with its lowest 48 atoms held, in a cell of 1.46 nm² by 22.5 Å, with a dipole correction. Its k-mesh is 3×3 for structures and 3×3 for energies, which are extrapolated from a Gaussian smearing of 0.2 eV. Each energy had a search for lower electronic states. rev-vdW-DF2's also tested for a magnet, and the other methods have spin only where it found one. Wavenumbers are with the slab held still, so by the reduced mass the stretch of a bond to one of its atoms is too low, by up to about half where that atom is much the lighter. Reactants and products are each at their lowest found, and apart, from runs that aren't among those timed here. Atoms count as bonded within 1.22 times the sum of their covalent radii plus 0.1 Å, and hollows of different stacking aren't told apart.", "search": "The learned potential PET-MAD began 18 scans and 40 guesses with the bonds half made, and refined the lowest, which it also tried at 24 other places. Another learned potential climbed from 32 copies of the lowest tops. DFT tried 1 of the lowest paths, and a lower one may exist. Moves between sites and conformers are taken to be faster than the step. One calculator jumped between all these structures, which is the likely cause of any warning on its trajectory's energy.", "known_errors": ["Against 15 barriers of small molecules on Ru, Rh, Ir and NiAl, derived from measurements (three are those of functionals that match molecular beams, one of them RPBE), the mean absolute error was 0.41 eV (46% of the mean size) in rev-vdW-DF2, 0.50 (55%) in r²SCAN+rVV10, 0.35 (39%) in optB88-vdW and 0.16 (18%) in RPBE. On average rev-vdW-DF2 put the 7 from the gas 0.56 eV (77%) too low, the 5 splittings on the surface 0.29 eV (31%) too low and the 3 recombinations 0.28 eV (22%) too high. In rev-vdW-DF2, 29 differences between them of over 0.2 eV (0.87 on average) were 58% off, and 86% had the right sign. So rev-vdW-DF2 missed our pass mark (0.2 eV and 25%, with differences under 50% off and 85% right in sign). RPBE met it. Trends between faces are barely tested. No measured case had a halogen, a precursor or a large ligand, or was on Mo or a silicide.", "A random 162 steps were searched again on PET-MAD alone, about three times as hard and from another seed. In rev-vdW-DF2 its top was over 0.1 eV lower (about 14% of a typical barrier) in 24, and that much higher in 11. Only 10 of the lower ones were converged saddles that lead to the products, and those were at most 0.5 eV lower.", "As a test of the program alone, VASP made r²SCAN+rVV10 single points on the same structures for 1099 steps of smaller fragments without spin. Its barriers differed from our DFT code's by a mean 0.004 eV (0.6% of their mean size), and by at most 0.03."], "outcome": "The top is a saddle that was converged on DFT's forces, with a negative curvature along its mode. DFT relaxations from its two sides gave the structures before and after it. Those could stop at 0.05 eV/Å, so either may be a shelf and no true minimum.", "top_above_the_reactants_eV": {"rev-vdW-DF2": 1.72, "r²SCAN+rVV10": 1.9, "optB88-vdW": 1.62, "RPBE": 1.76, "range": "0.28 eV, 16% of their mean size (0.28 eV without RPBE)"}, "reaction_energy_eV": {"rev-vdW-DF2": -0.11, "r²SCAN+rVV10": -0.14, "optB88-vdW": -0.18, "RPBE": -0.15, "range": "0.07 eV, 48% of their mean size (0.07 eV without RPBE)", "signs": "agree"}, "rates": {"about": "By transition-state theory, at kT/h over the highest in free energy of the top and the two sides, with no tunnelling, diffusion or count of equivalent paths. Where two fragments meet, a constant is per site, and is to be multiplied by both coverages. The adsorbate's atoms vibrate harmonically on a rigid slab, with imaginary modes and those under 50 cm⁻¹ raised to that, which understates the entropy of what is loosely bound.", "°C": [200, 300, 400], "forward": {"rev-vdW-DF2_zero_point_change_to_the_top_eV": -0.08, "rev-vdW-DF2_prefactor_over_the_top_at_300_°C_per_s": "5.5e+12", "log10_rate_constant_per_s": {"rev-vdW-DF2": [-4.7, -1.6, 0.6], "r²SCAN+rVV10": [-6.7, -3.3, -0.8], "optB88-vdW": [-3.7, -0.8, 1.3], "RPBE": [-5.1, -2.0, 0.3], "range": [3.0, 2.5, 2.1], "range_without_RPBE": [3.0, 2.5, 2.1]}}, "backward": {"rev-vdW-DF2_zero_point_change_to_the_top_eV": -0.03, "rev-vdW-DF2_prefactor_over_the_top_at_300_°C_per_s": "7.9e+12", "log10_rate_constant_per_s": {"rev-vdW-DF2": [-6.3, -2.9, -0.5], "r²SCAN+rVV10": [-8.7, -4.9, -2.2], "optB88-vdW": [-6.1, -2.7, -0.4], "RPBE": [-7.2, -3.7, -1.2], "range": [2.6, 2.2, 1.8], "range_without_RPBE": [2.6, 2.2, 1.8]}}}, "in_rev-vdW-DF2": {"apart": {"CH2C*": "C to 3 Al; C to 1 Al", "CH2*": "C to 2 Al", "C*": "C to 4 Al and 1 Cu"}, "along_the_path": {"before": {"eV_against_the_top_on_the_structures_mesh": -1.44, "parting_C1–C2_Å": 1.51, "bonded": "C to 3 Al; C to 1 Al"}, "top": {"eV_against_the_top_on_the_structures_mesh": 0.0, "parting_C1–C2_Å": 2.33, "bonded": "C to 3 Al; C to 2 Al"}, "after": {"eV_against_the_top_on_the_structures_mesh": -1.34, "parting_C1–C2_Å": 3.28, "bonded": "C to 4 Al and 1 Cu; C to 2 Al"}}, "at_the_top": {"bonds_to_the_slab_Å": {"C1–Al(s)": [1.91, 1.96, 1.97], "C2–Al(s)": [2.02, 2.17]}, "own_bonds_Å": {"C2–H3": 1.1, "C2–H4": 1.11}, "bader_charge_e": -3.1, "bader_charges_e": {"C1": -2.07, "C2": -1.08, "H3": 0.04, "H4": 0.01}, "work_function_eV": {"clean": 4.06, "with_it": 4.18}, "largest_move_of_a_slab_atom_Å": 0.65, "wavenumbers_cm-1": "312i 253 299 440 464 527 644 704 774 1315 2908 3024", "structure_Å": "C1 0.00 0.00 1.05; C2 -2.05 -0.77 1.82; H3 -1.37 -1.17 2.59; H4 -2.78 -0.11 2.32; Al(s) 0.57 -1.65 0.27; Al(s) 1.03 1.54 0.40; Al(s) -1.65 0.48 0.10; Al(s) -2.73 -2.09 0.44"}}, "run_times": ["a search for a fragment's poses with the learned potential PET-MAD (92 atoms): 178 s on 16 vCPUs (AMD EPYC).", "a search for a step's saddles with the learned potential PET-MAD (92 atoms): 913 s on 16 vCPUs (AMD EPYC).", "rev-vdW-DF2 search for a saddle and its ends in our DFT code, with the learned potential PET-MAD choosing the steps (92 atoms): 587 s on 16 vCPUs (AMD EPYC).", "rev-vdW-DF2 relaxation of a slab in our DFT code (88 atoms): 45 s on 16 vCPUs (AMD EPYC).", "rev-vdW-DF2 single point on a slab in our DFT code, with a search for lower electronic states, 3 runs (88 to 92 atoms): 23 to 244 s each on 16 vCPUs (AMD EPYC).", "r²SCAN+rVV10 single point on a slab in our DFT code, with a search for lower electronic states, 2 runs (88 to 92 atoms): 96 to 109 s each on 16 vCPUs (AMD EPYC).", "optB88-vdW single point on a slab in our DFT code, with a search for lower electronic states, 2 runs (88 to 92 atoms): 29 to 41 s each on 16 vCPUs (AMD EPYC).", "RPBE single point on a slab in our DFT code, with a search for lower electronic states, 2 runs (88 to 92 atoms): 28 to 34 s each on 16 vCPUs (AMD EPYC).", "searches for saddles and their ends with a learned potential, and not DFT (92 atoms): 23 s on one shared H100.", "rev-vdW-DF2 force constants of an adsorbate by finite differences in our DFT code (92 atoms): 596 s on 16 vCPUs (AMD EPYC)."]}